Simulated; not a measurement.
{"material": "RhIn3", "space_group": "P4_2/mnm (136)", "method": "Plane-wave PAW DFT in our DFT code, on a perfect, fully ordered crystal, which may really be disordered, or stable only at another pressure or temperature. The main method, r²SCAN, relaxed it at 0 K within its space group, and searched its primitive cell for a lower electronic or magnetic state. Its Fermi surface is in r²SCAN, PBEsol, LAK (the meta-GGA of Lebeda, Aschebrock and Kümmel), HSE06 and r²SCAN with spin–orbit coupling, all from that structure and any moments, with no further search. Spin–orbit coupling is left out unless it's named. The interpolated bands were cut into sheets at a row of energies, for a thermal mean at 295 K, and Chambers's formula was summed over the electrons' semiclassical orbits on them, without magnetic breakdown. Except in any section on phonons, the scattering isn't calculated. Every state is assumed to have either the same mean free path λ or the same relaxation time, whose size then cancels from the weak-field Hall coefficient.", "definitions": "The Hall tensor R is that of E = (R B) × J, and is negative for electrons. Its mean is a third of its trace. The Hall density is 1/|eR|, from that mean, and counts the carriers only for a single round pocket. ρλ is the resistivity times an equal path, and its mean is that of the mean conductivity. The Hall mobility is the size of the mean R over the mean resistivity, so in an anisotropic metal it mixes directions. It's left out where the anisotropy is extreme, or puts it above the mobility for every choice of axes. The ballistic conductance is per area of the named plane. x lies along a, y in the plane of a and b, and z at right angles to both.", "tests": "Our tests, as shares of a Hall tensor's largest component (or of 0.5e-10 m³/C, if that is more), for assumed scattering: in the main method, finer meshes and sheets moved about 4,000 metals' tensors at 0 K by a median 0.3%, about one in 100 by over 10%, and the worst by 56%. Our own sum over the triangles stands in for the orbits where the usual sheets failed, where ρλ differs over tenfold between directions, or where the tensors at 0 and 295 K lie very far apart. In PBEsol, VASP with BoltzTraP2 repeated 131 cells of up to 8 atoms within a median 2.5% for equal paths and 5% for equal times, though a tenth were over about 20% off, and the worst 73%. The finer settings moved the mean transverse magnetoresistance at 100 T nm by a median 0.3% of itself and up to 20%, where it's over 0.001%. HSE06's k-mesh is twice as coarse as the others', and neither it nor the phonons' meshes were tested.", "lab_check": "Our Hall coefficients missed their lab check, which was fixed beforehand for equal paths. In 15 nonmagnetic compounds at room temperature, two of them silicides and none an aluminide, the main method's differed from the measured ones by a median 59%, with one sign wrong, and 5 of 14 elements' signs were wrong too. For equal times the compounds' differed by 57%, with no sign wrong. With the phonons' own scattering they differed by 39%, with no sign wrong, in the 14 that gave a value. Most of the measurements are of films or were read off figures, and three doubtful ones were left out. Other studies of three of our worst misses, which we looked for only afterwards, differ from those used by up to tenfold and lie nearer to ours, so these figures may overstate our errors up to twofold.", "series": ["Crystals in P4_2/mnm with 4+8 In and 4 X in the primitive cell: Hall coefficients"], "doubts": ["Some of these results are doubtful; see the notes after them."], "with_the_phonons'_scattering": "Its phonons weren't calculated, so its stability is unchecked too.", "Hall_coefficient_at_295_K_for_assumed_scattering_1e-10_m3_C": {"r²SCAN": {"equal_mean_free_paths": {"field along a": 4.68, "field along c": -19.5, "mean": -3.37}, "equal_relaxation_times": {"field along a": -3.88, "field along c": -20.0, "mean": -9.24}}, "PBEsol": {"equal_mean_free_paths": {"field along a": 4.99, "field along c": -20.1, "mean": -3.37}, "equal_relaxation_times": {"field along a": -3.03, "field along c": -19.5, "mean": -8.52}}, "LAK": {"equal_mean_free_paths": {"field along a": 4.94, "field along c": -19.2, "mean": -3.1}, "equal_relaxation_times": {"field along a": -3.92, "field along c": -20.2, "mean": -9.34}}, "HSE06": {"equal_mean_free_paths": {"field along a": 5.49, "field along c": -17.6, "mean": -2.21}, "equal_relaxation_times": {"field along a": -3.1, "field along c": -19.1, "mean": -8.44}}, "r²SCAN with spin–orbit coupling": {"equal_mean_free_paths": {"field along a": 4.66, "field along c": -19.3, "mean": -3.35}, "equal_relaxation_times": {"field along a": -4.27, "field along c": -21.9, "mean": -10.2}}}, "its_mean_for_equal_paths": {"sign": "All 5 methods with a value have it negative, though they share that assumption.", "range_across_methods_1e-10_m3_C": 1.16, "as_percent_of_their_mean_size": 38.0}, "from_that_mean": {"r²SCAN": {"sign": "as of electrons", "Hall_density_1e22_per_cm3": 1.85, "Hall_density_per_atom": 0.411, "Hall_mobility_for_each_nm_of_path_cm2_V_s": 0.822}, "PBEsol": {"sign": "as of electrons", "Hall_density_1e22_per_cm3": 1.85, "Hall_density_per_atom": 0.411, "Hall_mobility_for_each_nm_of_path_cm2_V_s": 0.819}, "LAK": {"sign": "as of electrons", "Hall_density_1e22_per_cm3": 2.01, "Hall_density_per_atom": 0.447, "Hall_mobility_for_each_nm_of_path_cm2_V_s": 0.754}, "HSE06": {"sign": "as of electrons", "Hall_density_1e22_per_cm3": 2.82, "Hall_density_per_atom": 0.625, "Hall_mobility_for_each_nm_of_path_cm2_V_s": 0.524}, "r²SCAN with spin–orbit coupling": {"sign": "as of electrons", "Hall_density_1e22_per_cm3": 1.87, "Hall_density_per_atom": 0.414, "Hall_mobility_for_each_nm_of_path_cm2_V_s": 0.799}}, "by_band_in_r²SCAN_for_equal_paths": {"about": "The bands near the Fermi level, upwards in energy, but for those with next to no part. Two that a screw axis sticks together on a face of the zone count as one.", "bands": [{"percent_of_the_conductivity": 52.9, "part_of_the_mean_Hall_coefficient_1e-10_m3_C": 14.2}, {"percent_of_the_conductivity": 43.5, "part_of_the_mean_Hall_coefficient_1e-10_m3_C": -15.1}, {"percent_of_the_conductivity": 3.6, "part_of_the_mean_Hall_coefficient_1e-10_m3_C": -2.44}]}, "magnetoresistance": {"about": "The rise of the resistivity in a field, in % and to no finer than 0.001, for equal paths. It depends only on the field times the path. A mean is over fields and currents along x, y and z. These values have no lab check.", "transverse_mean": {"r²SCAN": {"100 T nm": 2.5, "1000 T nm": 82.0}, "PBEsol": {"100 T nm": 2.4, "1000 T nm": 81.0}, "LAK": {"100 T nm": 2.6, "1000 T nm": 83.0}, "HSE06": {"100 T nm": 2.5, "1000 T nm": 85.0}, "r²SCAN with spin–orbit coupling": {"100 T nm": 2.6, "1000 T nm": 85.0}}, "longitudinal_mean": {"r²SCAN": {"100 T nm": 1.6, "1000 T nm": 39.0}, "PBEsol": {"100 T nm": 1.6, "1000 T nm": 39.0}, "LAK": {"100 T nm": 1.6, "1000 T nm": 40.0}, "HSE06": {"100 T nm": 1.7, "1000 T nm": 42.0}, "r²SCAN with spin–orbit coupling": {"100 T nm": 1.6, "1000 T nm": 35.0}}, "in_r²SCAN_at_100_T_nm": {"field along x": {"current along x": 2.0, "current along y": 2.7, "current along z": 2.6}, "field along y": {"current along x": 2.7, "current along y": 2.0, "current along z": 2.6}, "field along z": {"current along x": 2.2, "current along y": 2.2, "current along z": 0.72}}}, "Fermi_surface": {"r²SCAN": {"rho_lambda_1e-16_ohm_m2": {"along a": 47.3, "along c": 32.5, "mean": 41.0}, "mean_speed_1e5_m_s": 5.62, "ballistic_conductance_1e15_S_m2": {"(001)": 0.214, "(100)": 0.173, "(110)": 0.162, "(101)": 0.187, "(111)": 0.182}}, "PBEsol": {"rho_lambda_1e-16_ohm_m2": {"along a": 47.8, "along c": 32.3, "mean": 41.2}, "mean_speed_1e5_m_s": 5.28, "ballistic_conductance_1e15_S_m2": {"(001)": 0.214, "(100)": 0.171, "(110)": 0.161, "(101)": 0.187, "(111)": 0.182}}, "LAK": {"rho_lambda_1e-16_ohm_m2": {"along a": 47.2, "along c": 32.7, "mean": 41.1}, "mean_speed_1e5_m_s": 5.73, "ballistic_conductance_1e15_S_m2": {"(001)": 0.213, "(100)": 0.173, "(110)": 0.162, "(101)": 0.187, "(111)": 0.181}}, "HSE06": {"rho_lambda_1e-16_ohm_m2": {"along a": 47.6, "along c": 34.5, "mean": 42.2}, "mean_speed_1e5_m_s": 6.73, "ballistic_conductance_1e15_S_m2": {"(001)": 0.205, "(100)": 0.17, "(110)": 0.16, "(101)": 0.181, "(111)": 0.177}}, "r²SCAN with spin–orbit coupling": {"rho_lambda_1e-16_ohm_m2": {"along a": 48.3, "along c": 33.1, "mean": 41.8}, "mean_speed_1e5_m_s": 5.43, "ballistic_conductance_1e15_S_m2": {"(001)": 0.21, "(100)": 0.168, "(110)": 0.16, "(101)": 0.184, "(111)": 0.179}}}, "at_0_K": {"Hall_coefficient_1e-10_m3_C": {"r²SCAN": {"equal_mean_free_paths": {"field along a": 4.73, "field along c": -19.5, "mean": -3.36}, "equal_relaxation_times": {"field along a": -3.86, "field along c": -19.6, "mean": -9.11}}, "PBEsol": {"equal_mean_free_paths": {"field along a": 5.08, "field along c": -20.2, "mean": -3.35}, "equal_relaxation_times": {"field along a": -3.04, "field along c": -19.7, "mean": -8.6}}, "LAK": {"equal_mean_free_paths": {"field along a": 4.99, "field along c": -19.2, "mean": -3.09}, "equal_relaxation_times": {"field along a": -3.84, "field along c": -19.9, "mean": -9.19}}, "HSE06": {"equal_mean_free_paths": {"field along a": 5.51, "field along c": -17.7, "mean": -2.24}, "equal_relaxation_times": {"field along a": -3.04, "field along c": -19.2, "mean": -8.44}}, "r²SCAN with spin–orbit coupling": {"equal_mean_free_paths": {"field along a": 4.77, "field along c": -19.4, "mean": -3.29}, "equal_relaxation_times": {"field along a": -4.01, "field along c": -21.9, "mean": -9.96}}}, "largest_change_of_a_component_with_finer_meshes_and_sheets_in_r²SCAN": {"equal_mean_free_paths": {"1e-10_m3_C": 0.014, "percent_of_the_largest_component": 0.1}, "equal_relaxation_times": {"1e-10_m3_C": 0.032, "percent_of_the_largest_component": 0.2}}}, "copper_calculated_likewise": {"Hall_coefficient_at_295_K_1e-10_m3_C": {"with_the_phonons'_scattering": {"r²SCAN": -0.399, "PBEsol": -0.389, "RPBE": -0.477}, "equal_mean_free_paths": {"r²SCAN": -0.357, "PBEsol": -0.358, "LAK": -0.35, "HSE06": -0.375}, "equal_relaxation_times": {"r²SCAN": -0.452, "PBEsol": -0.453, "LAK": -0.444, "HSE06": -0.472}}, "transverse_magnetoresistance_at_100_T_nm_percent": {"r²SCAN": 0.027, "PBEsol": 0.027, "LAK": 0.027, "HSE06": 0.028}}, "structure_in_r²SCAN": {"conventional_cell": {"lengths_A": [7.0275, 7.0275, 7.1901], "angles_deg": [90.0, 90.0, 90.0]}, "primitive_vectors_A": [[7.0275, 0.0, 0.0], [0.0, 7.0275, 0.0], [0.0, 0.0, 7.1901]], "fractional_sites": [["Rh", 0.156, 0.156, 0.0], ["Rh", 0.844, 0.844, 0.0], ["Rh", 0.344, 0.656, 0.5], ["Rh", 0.656, 0.344, 0.5], ["In", 0.0, 0.5, 0.0], ["In", 0.0, 0.5, 0.5], ["In", 0.5, 0.0, 0.5], ["In", 0.5, 0.0, 0.0], ["In", 0.3486, 0.3486, 0.2575], ["In", 0.6514, 0.6514, 0.2575], ["In", 0.1514, 0.8486, 0.7575], ["In", 0.8486, 0.1514, 0.7575], ["In", 0.1514, 0.8486, 0.2425], ["In", 0.8486, 0.1514, 0.2425], ["In", 0.3486, 0.3486, 0.7425], ["In", 0.6514, 0.6514, 0.7425]]}, "notes_on_the_results": {"doubts": ["For a field along at least one axis, the Hall coefficient's sign depends on the scattering.", "In r²SCAN its bands' parts of the mean Hall coefficient for equal paths nearly cancel, so unequal scattering could change even its sign."]}, "run_times": ["r²SCAN relaxation of the crystal, with a search for lower electronic states, in our DFT code (16 atoms): 106 s on 32 vCPUs (AMD EPYC).", "r²SCAN Fermi sheets at 295 K, with their orbits in a magnetic field, in our DFT code (16 atoms): 187 s on 16 vCPUs (Intel Xeon).", "r²SCAN Fermi sheets at 0 K, with their orbits in a magnetic field, in our DFT code, 2 runs (16 atoms): 16 to 118 s each on 16 vCPUs (AMD EPYC 9R45, Intel Xeon).", "PBEsol Fermi sheets at 295 K, with their orbits in a magnetic field, in our DFT code (16 atoms): 57 s on 16 vCPUs (Intel Xeon).", "PBEsol Fermi sheets at 0 K, with their orbits in a magnetic field, in our DFT code (16 atoms): 33 s on 16 vCPUs (Intel Xeon).", "LAK Fermi sheets at 295 K, with their orbits in a magnetic field, in our DFT code (16 atoms): 65 s on 16 vCPUs (AMD EPYC).", "LAK Fermi sheets at 0 K, with their orbits in a magnetic field, in our DFT code (16 atoms): 38 s on 16 vCPUs (AMD EPYC).", "HSE06 Fermi sheets at 295 K, with their orbits in a magnetic field, in our DFT code (16 atoms): 273 s on 16 vCPUs (Intel Xeon).", "HSE06 Fermi sheets at 0 K, with their orbits in a magnetic field, in our DFT code (16 atoms): 99 s on 16 vCPUs (AMD EPYC).", "r²SCAN with spin–orbit coupling Fermi sheets at 295 K, with their orbits in a magnetic field, in our DFT code (16 atoms): 214 s on 16 vCPUs (Intel Xeon).", "r²SCAN with spin–orbit coupling Fermi sheets at 0 K, with their orbits in a magnetic field, in our DFT code (16 atoms): 93 s on 16 vCPUs (AMD EPYC)."]}